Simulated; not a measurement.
{"formula": "CuO", "space_group": "P4_2/mmc", "property": "band gap and magnetic moments under pressure", "method": {"name": "r²SCAN, from cells of slightly less and more volume with the shape and atoms relaxed, at 0 K", "program": "dft", "known_error": "In our tests of r²SCAN on nine mostly stiff crystals without moments, the gap's dE/d ln V was on average 1.0 eV from the measured one and its dE/dP 7 meV per GPa, though a soft crystal's error per GPa can be many times that, and those tests say nothing of a magnet's slopes."}, "notes": ["The remaining notes are on the crystal's structure and ground state.", "A real form can lie above another if it is made at high pressure or temperature. DFT can also misrank two forms, as r²SCAN puts rutile above anatase, and hcp Co above bcc.", "r²SCAN binds monovalent Cu in oxides too weakly against divalent Cu and the metal, by about 0.1 eV for each Cu atom in our test against measurement. So it makes Cu₂O unstable against CuO and Cu, though the real one is stable.", "r²SCAN can choose the wrong magnetic order, or give one to a crystal that really has none."], "caution": "Some of these results are doubtful; see the notes after them.", "values": {"gap_slope_with_pressure_meV_per_GPa": -3.4, "gap_slope_with_log_volume_eV": 0.54, "least_direct_gap_slope_with_log_volume_eV": 0.0, "log_moment_slope_with_log_volume": 0.08, "hydrostatic_bulk_modulus_GPa": 159}, "structure": {"cell": {"a": 2.894, "c": 5.141}, "sites": [["Cu", "2c", 0, 0.5, 0], ["O", "2e", 0, 0, 0.25]], "relaxed_in": "r²SCAN", "starting_structure": "a measured one from the Crystallography Open Database"}, "ground_state": {"method": "r²SCAN", "program": "dft", "energy_above_hull_meV_per_atom": 9, "band_gap_eV": 0.4, "magnetic_order": "antiferromagnetic"}, "notes_on_the_results": {"notes": ["With 1% less and more volume (steps of 0.01 in ln V), and the shape and atoms relaxed, in the same magnetic order, the pressure changes by +1.62 and −1.56 GPa, which is a bulk modulus of 159 GPa. Each 1% of volume changes a by 0.44% and c by 0.11%.", "The r²SCAN gap changes by −6 meV when squeezed and by +5 meV when stretched, so dE/d ln V is 0.54 eV and dE/dP is −3.4 meV per GPa.", "The least direct gap changes by 0 meV when squeezed and by 0 meV when stretched, so its dE/d ln V is 0.00 eV and its dE/dP is 0.0 meV per GPa.", "The integral of the spin density's size, which is 0.38 μB per atom, changes by −0.09% when squeezed and by +0.08% when stretched, so d ln m/d ln V is 0.08.", "A slope of under 1 eV in the volume is within the method's error, so even its sign is unsure.", "The remaining notes are on the crystal's structure and ground state.", "Its volume ends 6% larger than in the measured structure from which it began, which is beyond the usual error.", "The crystal's relaxation began in space group C2/c with 4 atoms in the primitive cell, and ended within 0.03 Å of the higher symmetry of space group P4_2/mmc.", "The crystal lies 9 meV per atom above another structure of this formula, one from the Materials Project in space group C2/c. That structure was calculated in its measured magnetic order, which our search of orders doesn't reach.", "Without a U, the gap in r²SCAN of a compound with moments on an open d shell can be several times too narrow."]}, "run_times": {"this_property": ["r²SCAN relaxation in a fixed cell, 7 runs (8 atoms, 480 k-points, spin-polarised): from 15 s (1 step) to 63 s (5 steps) on 16 vCPUs, summing to 4.0 min.", "r²SCAN single point with band energies, 2 runs (8 atoms, 480 k-points, bands at 89 k-points, spin-polarised): 24 to 26 s each on 16 vCPUs.", "r²SCAN single point with band energies (8 atoms, 480 k-points, bands at 64 k-points, spin-polarised): 35 s on 4 vCPUs (AMD EPYC).", "Together these used 79 vCPU-minutes."]}}